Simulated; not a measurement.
{"formula": "C7H17Cl3NOTa", "space_group": "P-1", "property": "relaxed structure and formation energy", "method": {"name": "r²SCAN+rVV10", "program": "dft", "known_error": "On molecular and organic crystals with hydrogen in our tests, none with a Hubbard U, it put 14 formation energies 0.1 eV per atom below their measured enthalpies, and made volumes 5% too small, on average. Its competing phases and elements may have used any of our builds. Put on one zero, their energies agreed within 0.13 meV per atom in nine of ten, but about one magnetic run in fifty ended in another state."}, "notes": ["The values with spin–orbit coupling rest on a further run, with no atom moved. All the others leave it out.", "The hull is built from a list of measured and predicted phases of these elements, in the same method. Most of those were relaxed by a learned potential and then loosely by DFT, which in a few left the potential's cell as it was.", "In our tests the cohesive energies of 22 transition metals missed by 0.4 eV per atom on average, and a compound carries its elements' errors in proportion.", "The formation energy leaves out zero-point energy, which matters with so much hydrogen.", "The cohesive energy is relative to free atoms, and not to free molecules.", "An organic compound can lie far above the hull and still keep, since its bonds change only over high barriers.", "The groups are judged by their atoms' distances, and leave out bonds to metals.", "A label such as H1 counts that element's sites, in the structure's order.", "Our list of phases has no other structure of this formula, so none was compared.", "In a crystal of molecules, the gap in r²SCAN+rVV10 was typically 35 to 45% narrower than by G₀W₀ in our tests."], "structure": {"cell": {"a": 7.934, "b": 8.67, "c": 10.602, "alpha": 68.36, "beta": 85.99, "gamma": 71.16}, "sites": [["N", "2i", 0.1286, 0.3286, 0.2245], ["H", "2i", 0.0617, 0.2589, 0.7708], ["H", "2i", 0.0741, 0.4554, 0.6423], ["H", "2i", 0.0948, 0.5806, 0.0835], ["H", "2i", 0.1051, 0.4661, 0.8699], ["H", "2i", 0.1339, 0.5794, 0.3203], ["H", "2i", 0.2473, 0.8003, 0.1495], ["H", "2i", 0.3078, 0.6997, 0.4007], ["H", "2i", 0.3368, 0.4364, 0.0054], ["H", "2i", 0.3475, 0.4007, 0.2503], ["H", "2i", 0.3646, 0.2105, 0.0545], ["H", "2i", 0.3686, 0.3479, 0.5915], ["H", "2i", 0.3913, 0.1743, 0.3002], ["H", "2i", 0.4038, 0.1226, 0.6834], ["H", "2i", 0.427, 0.886, 0.1202], ["H", "2i", 0.4698, 0.6571, 0.198], ["H", "2i", 0.4808, 0.1926, 0.5168], ["H", "2i", 0.4613, 0.7219, 0.9104], ["Ta", "2i", 0.0282, 0.1414, 0.3058], ["C", "2i", 0.0048, 0.6001, 0.2757], ["C", "2i", 0.0254, 0.517, 0.1695], ["C", "2i", 0.3225, 0.3003, 0.2223], ["C", "2i", 0.3624, 0.798, 0.3297], ["C", "2i", 0.3764, 0.7846, 0.1906], ["C", "2i", 0.3942, 0.3073, 0.0843], ["C", "2i", 0.4622, 0.2164, 0.6117], ["O", "2i", 0.2357, 0.9638, 0.3183], ["Cl", "2i", 0.0845, 0.8836, 0.8831], ["Cl", "2i", 0.0923, 0.1217, 0.5394], ["Cl", "2i", 0.2665, 0.6751, 0.6776]], "relaxed_in": "r²SCAN+rVV10", "before_relaxation": {"source": "a measured one from the Crystallography Open Database", "space_group": "P-1", "cell": {"a": 8.008, "b": 8.858, "c": 10.736, "alpha": 67.81, "beta": 86.04, "gamma": 69.81}, "sites": [["N", "2i", 0.1324, 0.3235, 0.2302], ["H", "2i", 0.038, 0.305, 0.766], ["H", "2i", 0.051, 0.452, 0.639], ["H", "2i", 0.089, 0.564, 0.108], ["H", "2i", 0.092, 0.454, 0.853], ["H", "2i", 0.149, 0.557, 0.339], ["H", "2i", 0.268, 0.819, 0.144], ["H", "2i", 0.324, 0.713, 0.389], ["H", "2i", 0.347, 0.413, 0.014], ["H", "2i", 0.349, 0.38, 0.244], ["H", "2i", 0.366, 0.22, 0.058], ["H", "2i", 0.378, 0.335, 0.589], ["H", "2i", 0.389, 0.185, 0.292], ["H", "2i", 0.421, 0.142, 0.656], ["H", "2i", 0.433, 0.869, 0.139], ["H", "2i", 0.461, 0.687, 0.194], ["H", "2i", 0.474, 0.217, 0.513], ["H", "2i", 0.483, 0.718, 0.914], ["Ta", "2i", 0.0316, 0.1417, 0.3089], ["C", "2i", 0.0165, 0.591, 0.2843], ["C", "2i", 0.0299, 0.5135, 0.1775], ["C", "2i", 0.3277, 0.2904, 0.2251], ["C", "2i", 0.3656, 0.7961, 0.333], ["C", "2i", 0.3801, 0.7905, 0.1934], ["C", "2i", 0.3914, 0.2986, 0.0866], ["C", "2i", 0.4599, 0.2271, 0.6032], ["O", "2i", 0.2376, 0.9629, 0.3224], ["Cl", "2i", 0.0807, 0.8734, 0.8818], ["Cl", "2i", 0.0935, 0.112, 0.5433], ["Cl", "2i", 0.2612, 0.6699, 0.6778]]}}, "values": {"formation_energy_eV_per_atom": -0.481, "energy_above_hull_meV_per_atom": 92, "cohesive_energy_eV_per_atom": 4.27, "band_gap_eV": 3.33, "gap_is_direct": false, "least_direct_gap_eV": 3.37, "density_g_per_cm3": 2.17, "volume_Å3_per_atom": 10.68, "magnetic_order": "none", "formation_energy_with_spin_orbit_eV_per_atom": -0.48, "band_gap_with_spin_orbit_eV": 3.28, "least_direct_gap_with_spin_orbit_eV": 3.32, "covalent_groups_of_non_metals_per_formula_unit": {"C4H10N": 1, "C3H7O": 1}, "dimensions_of_bonding": 0, "is_polar": false, "nearest_neighbours_Å": {"H–C": 1.09, "C–O": 1.43, "N–C": 1.48, "Ta–O": 1.83, "Ta–Cl": 2.36}, "neighbours": {"N": "2 C at 1.48 Å (111° apart) and 1 Ta at 1.93 Å", "H1, H2, H3, H4, H5, H6, H7, H8, H9, H10, H11, H12, H13, H14, H15, H16 and H17": "1 C at 1.09 to 1.10 Å", "Ta": "1 O at 1.83 Å, 1 N at 1.93 Å (O–Ta–N 96°) and 4 Cl at 2.36 to 2.69 Å [TaONCl₄ octahedron, uneven bonds, angles 78 to 103°]", "C1, C5, C6 and C7": "3 H at 1.09 Å and 1 C at 1.51 to 1.52 Å", "C2 and C3": "2 H at 1.09 Å (107° apart), 1 N at 1.48 Å and 1 C at 1.52 Å (N–C–C 112°)", "C4": "1 H at 1.10 Å, 1 O at 1.43 Å and 2 C at 1.51 Å", "O": "1 C at 1.43 Å and 1 Ta at 1.83 Å (C–O–Ta 163°)", "Cl1 and Cl3": "1 Ta at 2.36 to 2.40 Å", "Cl2": "2 Ta at 2.50 and 2.69 Å (102° apart)"}, "shortest_distances_of_other_pairs_Å": {"Ta–C": 3.0}, "lowest_mixture_of_other_formulas": [{"formula": "CH4", "space_group": "I-43m", "share_of_atoms": 0.583, "formation_energy_eV_per_atom": -0.258, "structure_is_from": "the Materials Project"}, {"formula": "NH4Cl", "space_group": "P-43m", "share_of_atoms": 0.15, "formation_energy_eV_per_atom": -0.706, "structure_is_from": "the Materials Project"}, {"formula": "TaOCl3", "space_group": "P4_2/mnm", "share_of_atoms": 0.125, "formation_energy_eV_per_atom": -2.084, "structure_is_from": "the Materials Project"}, {"formula": "C", "share_of_atoms": 0.117}, {"formula": "TaON", "space_group": "P2_1/c", "share_of_atoms": 0.025, "formation_energy_eV_per_atom": -2.244, "structure_is_from": "the Materials Project"}], "energy_above_that_mixture_meV_per_atom": 92}, "measured": ["Measured at 100 K: a = 8.008 Å, b = 8.858 Å, c = 10.736 Å, α = 67.81°, β = 86.04° and γ = 69.81° (Zeitschrift für Kristallographie - New Crystal Structures 224, 243, 2009; COD 8102430). The relaxed volume is 3.0% smaller. In the measured cell, the relaxed fractional coordinates put every atom but H within 0.12 Å of its measured place, and every H within 0.38 Å. A measured place of H is often rough, above all where it was found with X-rays, which hardly see H and put it too near the atom that it is bonded to."], "notes_on_the_results": {"notes": ["DFT reaches this structure both by itself and after a learned potential has taken the relaxation's first steps. No distortion of lower symmetry was looked for, except any that an order of spins or orbitals brings, so the crystal may be unstable against one.", "Through its 1 N, 1 O and 4 Cl, Ta shares an edge with 1 Ta. That count leaves out C.", "The strongest bonds, judged by their lengths, form separate Ta₂C₁₄O₂N₂H₃₄Cl₆ groups, and the shortest contact between those is H–H at 2.30 Å. Between atoms other than H it is C–Cl at 3.49 Å.", "The formation energy is relative to N₂ molecules, H₂ molecules, bcc Ta, graphite, O₂ molecules and Cl₂ molecules.", "No moments survive from a start with parallel spins.", "The band gap is indirect, from the zone-boundary point k = (0, 0, 0.5) to the zone-boundary point k = (0.5, 0, 0). The least direct gap lies at a point near k = (0.37, 0, 0.25). Here k is in the reciprocal axes of the conventional cell."]}, "run_times": {"relaxation_and_ground_state": ["The learned potential PET-MAD, first guess at the structure, which DFT may not use (60 atoms): 48 s on 4 vCPUs (AMD EPYC).", "r²SCAN+rVV10 single point, 3 runs (60 atoms): from 8 s (12 k-points) to 21 s (18 k-points, spin-polarised) on 16 vCPUs (Intel Xeon), summing to 48 s.", "r²SCAN+rVV10 relaxation, 3 runs (60 atoms): from 41 s (75 k-points, 2 steps) to 60 s (18 k-points, 11 steps) on 16 vCPUs (Intel Xeon), summing to 2.5 min.", "r²SCAN+rVV10 single point with band energies, 2 runs (60 atoms, 18 k-points): 31 s (bands at 52 k-points) and 47 s (bands at 95 k-points) on 16 vCPUs (Intel Xeon).", "r²SCAN+rVV10+SOC single point with band energies (60 atoms, 12 k-points, bands at 15 k-points): 44 s on 16 vCPUs (Intel Xeon).", "Together these used 88 vCPU-minutes."]}}